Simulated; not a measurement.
{"series": "Zr(CH3NCH2)(N(CH3)2)2(Cp)* → Zr(N(CH3)2)2(Cp)* + CH3NCH2* (Cp is cyclopentadienyl, C5H5), on the clean faces of conductors", "what_changes": "the face", "about": "These values are gathered from the members' own records, and the series may have further members that aren't given here. A pair of members is compared in the methods that have both. The methods disagree on it if two put it in opposite orders, each by more than any stated margin, and it's otherwise too close to tell if one is within that margin. Signs are counted likewise. A percentage is null where the mean size is within the margin. Agreement between methods doesn't show that they're right.", "quantities": [{"quantity": "the reaction's energy, in eV", "methods_and_checks": ["Plane-wave PAW DFT. rev-vdW-DF2 made the structures and vibrations, from starts that learned potentials proposed, and r²SCAN+rVV10, optB88-vdW and RPBE are single points on those structures. optB88-vdW is close kin to rev-vdW-DF2, so their agreement shows little, and RPBE has no dispersion, so it binds large fragments too weakly. A star marks what is adsorbed. Each fragment is alone in its cell on a clean face, where a film that grows is crowded and rough. Energies are electronic, with no zero-point energy unless they say so. Against 9 binding energies of H, O and small molecules on Ru, Rh and Ir, derived from measurements, the mean absolute error was 0.33 eV (29% of the mean size) in rev-vdW-DF2, 0.49 (43%) in r²SCAN+rVV10, 0.33 (29%) in optB88-vdW and 0.29 (25%) in RPBE. In rev-vdW-DF2, all of them were too strong. RPBE's error is mostly that of NH₃ and two alkanes, which it binds too weakly or not at all. In rev-vdW-DF2, 7 differences between them of over 0.2 eV (0.61 on average) were 25% off, and 100% had the right sign. So rev-vdW-DF2 missed our pass mark (0.2 eV and 25%, with differences under 50% off and 85% right in sign). Trends between faces are barely tested. No measured case had a halogen, a precursor or a large ligand, or was on Mo or a compound. In all 26 whole reactions that were checked against tabulated enthalpies (of metal halides, carbonyls and RuO₄), all four methods put the way from the gaseous precursor to the film too far uphill, by a mean 1.6 to 1.9 eV a molecule (47% to 57% of the mean size). Their spread doesn't show this error, and how it's shared among the steps is unknown."], "members": [{"member": "D0₂₃-ZrAl₃(110)", "rev-vdW-DF2": -0.54, "r²SCAN+rVV10": -0.5, "optB88-vdW": -0.47, "RPBE": -0.54}, {"member": "ZrSi₂(021)", "rev-vdW-DF2": -0.64, "r²SCAN+rVV10": -0.6, "optB88-vdW": -0.62, "RPBE": -0.42}], "agreement": {"margin": 0.05, "all methods but RPBE": {"on_each_member's_sign": {"agree": 2, "disagree": 0}, "on_each_pair's_order": {"agree": 1, "disagree": 0}}, "all methods": {"on_each_member's_sign": {"agree": 2, "disagree": 0}, "on_each_pair's_order": {"agree": 0, "disagree": 1}}, "r²SCAN+rVV10 against rev-vdW-DF2": {"on_each_member's_sign": {"agree": 2, "disagree": 0}, "on_each_pair's_order": {"agree": 1, "disagree": 0}, "mean_difference": 0.04, "mean_absolute_difference_as_percent_of_the_mean_size": 6.8, "mean_absolute_difference_in_changes_between_members_as_percent_of_their_mean_size": 0.0}, "optB88-vdW against rev-vdW-DF2": {"on_each_member's_sign": {"agree": 2, "disagree": 0}, "on_each_pair's_order": {"agree": 1, "disagree": 0}, "mean_difference": 0.045, "mean_absolute_difference_as_percent_of_the_mean_size": 7.6, "mean_absolute_difference_in_changes_between_members_as_percent_of_their_mean_size": 50.0}, "RPBE against rev-vdW-DF2": {"on_each_member's_sign": {"agree": 2, "disagree": 0}, "on_each_pair's_order": {"agree": 0, "disagree": 1}, "mean_difference": 0.11, "mean_absolute_difference_as_percent_of_the_mean_size": 18.6, "mean_absolute_difference_in_changes_between_members_as_percent_of_their_mean_size": 220.0}}}, {"quantity": "the barrier, as the rise from the reactants to the highest of them, the top and the products, in eV", "methods_and_checks": ["Plane-wave PAW DFT. rev-vdW-DF2 made the structures and vibrations, from starts that learned potentials proposed, and r²SCAN+rVV10, optB88-vdW and RPBE are single points on those structures. optB88-vdW is close kin to rev-vdW-DF2, so their agreement shows little, and RPBE has no dispersion, so it binds large fragments too weakly. A star marks what is adsorbed. Each fragment is alone in its cell on a clean face, where a film that grows is crowded and rough. Energies are electronic, with no zero-point energy unless they say so. Against 15 barriers of small molecules on Ru, Rh, Ir and NiAl, derived from measurements (three are those of functionals that match molecular beams, one of them RPBE), the mean absolute error was 0.41 eV (46% of the mean size) in rev-vdW-DF2, 0.50 (55%) in r²SCAN+rVV10, 0.35 (39%) in optB88-vdW and 0.16 (18%) in RPBE. On average rev-vdW-DF2 put the 7 from the gas 0.56 eV (77%) too low, the 5 splittings on the surface 0.29 eV (31%) too low and the 3 recombinations 0.28 eV (22%) too high. In rev-vdW-DF2, 29 differences between them of over 0.2 eV (0.87 on average) were 58% off, and 86% had the right sign. So rev-vdW-DF2 missed our pass mark (0.2 eV and 25%, with differences under 50% off and 85% right in sign). RPBE met it. Trends between faces are barely tested. No measured case had a halogen, a precursor or a large ligand, or was on Mo or a silicide. In all 26 whole reactions that were checked against tabulated enthalpies (of metal halides, carbonyls and RuO₄), all four methods put the way from the gaseous precursor to the film too far uphill, by a mean 1.6 to 1.9 eV a molecule (47% to 57% of the mean size). Their spread doesn't show this error, and how it's shared among the steps is unknown."], "members": [{"member": "D0₂₃-ZrAl₃(110)", "r²SCAN+rVV10": 0.66, "optB88-vdW": 0.73, "RPBE": 0.88}, {"member": "ZrSi₂(021)", "rev-vdW-DF2": 1.12, "r²SCAN+rVV10": 1.17, "optB88-vdW": 1.11, "RPBE": 1.07}]}]}